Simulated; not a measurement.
{"step": "CH3CHCH2* → CH3CHCH* + H*", "face": "Ni(111)", "about": "Part of a network of reactions for the thermal atomic layer deposition of Ni on itself. The slab was cut from the crystal at rev-vdW-DF2's lattice (a = 3.497 Å), and is 6.1 Å thick, with its lowest 50% of atoms held. It's a magnet in rev-vdW-DF2, with up to 0.7 μB on an atom, and the learned potentials that proposed its structures take no spin. In rev-vdW-DF2's tests of this slab with Cl, CO and an adatom, a finer k-mesh than the energies' moved an energy of adsorption by up to 0.01 eV (0.8%), a wider cell (where the site was the same) by 0.007 eV (0.4%), and more held layers by 0.01 eV (0.6%), where the percentages are of those energies' mean size. r²SCAN+rVV10 makes the clean slab a stronger magnet than rev-vdW-DF2 does (0.81 μB an atom against 0.65), and can stand apart on it: counted from CH₄ and H₂, it puts a C atom 0.48 eV higher, against at most 0.13 on the pure metals without spin.", "method": "Plane-wave PAW DFT in our DFT code. rev-vdW-DF2 made the structures and vibrations, from starts that learned potentials proposed, and r²SCAN+rVV10, optB88-vdW and RPBE are single points on those structures. optB88-vdW is close kin to rev-vdW-DF2, so their agreement shows little, and RPBE has no dispersion, so it binds large fragments too weakly. A star marks what is adsorbed. Each fragment is alone in its cell on a clean face, where a film that grows is crowded and rough. Energies are electronic, with no zero-point energy unless they say so. The slab is Ni64, with its lowest 32 atoms held, in a cell of 0.85 nm² by 22.5 Å, with a dipole correction. Its k-mesh is 2×2 shifted for structures and 3×3 shifted for energies, which are extrapolated from a Gaussian smearing of 0.2 eV. Each energy had a search for lower electronic states. rev-vdW-DF2's also tested for a magnet, and the other methods have spin only where it found one. Wavenumbers are with the slab held still, so by the reduced mass the stretch of a bond to one of its atoms is too low, by up to about half where that atom is much the lighter. Reactants and products are each at their lowest found, and apart, from runs that aren't among those timed here. Free molecules and solids were relaxed in rev-vdW-DF2 too, in cells and meshes of their own, and each method has one cutoff for them and the slab. Atoms count as bonded within 1.22 times the sum of their covalent radii plus 0.1 Å, and hollows of different stacking aren't told apart.", "search": "The learned potential PET-MAD began 18 scans and 40 guesses with the bonds half made, and refined the lowest, which it also tried at 24 other places. Another learned potential climbed from 32 copies of the lowest tops. DFT tried 3 of the lowest paths, and a lower one may exist. Moves between sites and conformers are taken to be faster than the step. One calculator jumped between all these structures, which is the likely cause of any warning on its trajectory's energy.", "known_errors": ["Against 15 barriers of small molecules on Ru, Rh, Ir and NiAl, derived from measurements (three are those of functionals that match molecular beams, one of them RPBE), the mean absolute error was 0.41 eV (46% of the mean size) in rev-vdW-DF2, 0.50 (55%) in r²SCAN+rVV10, 0.35 (39%) in optB88-vdW and 0.16 (18%) in RPBE. On average rev-vdW-DF2 put the 7 from the gas 0.56 eV (77%) too low, the 5 splittings on the surface 0.29 eV (31%) too low and the 3 recombinations 0.28 eV (22%) too high. In rev-vdW-DF2, 29 differences between them of over 0.2 eV (0.87 on average) were 58% off, and 86% had the right sign. So rev-vdW-DF2 missed our pass mark (0.2 eV and 25%, with differences under 50% off and 85% right in sign). RPBE met it. Trends between faces are barely tested. No measured case had a halogen, a precursor or a large ligand, or was on Mo or a silicide.", "A random 162 steps were searched again on PET-MAD alone, about three times as hard and from another seed. In rev-vdW-DF2 its top was over 0.1 eV lower (about 14% of a typical barrier) in 24, and that much higher in 11. Only 10 of the lower ones were converged saddles that lead to the products, and those were at most 0.5 eV lower.", "As a test of the program alone, VASP made r²SCAN+rVV10 single points on the same structures for 1099 steps of smaller fragments without spin. Its barriers differed from our DFT code's by a mean 0.004 eV (0.6% of their mean size), and by at most 0.03."], "outcome": "The top is a saddle that was converged on DFT's forces, with a negative curvature along its mode. DFT relaxations from its two sides gave the structures before and after it. Those could stop at 0.05 eV/Å, so either may be a shelf and no true minimum.", "top_above_the_reactants_eV": {"rev-vdW-DF2": 0.55, "r²SCAN+rVV10": 0.59, "optB88-vdW": 0.61, "RPBE": 0.61, "range": "0.06 eV, 10% of their mean size (0.06 eV without RPBE)"}, "top_above_the_free_molecule_eV": {"rev-vdW-DF2": -0.56, "r²SCAN+rVV10": -0.73, "optB88-vdW": -0.43, "RPBE": 0.55, "range": "1.28 eV, 226% of their mean size (0.30 eV without RPBE)", "signs": "differ, but only by RPBE's"}, "reaction_energy_eV": {"rev-vdW-DF2": -0.04, "r²SCAN+rVV10": -0.01, "optB88-vdW": 0.01, "RPBE": 0.0, "range": "0.05 eV, of values near zero (0.05 eV without RPBE)", "signs": "too near zero to tell"}, "rates": {"about": "By transition-state theory, at kT/h over the highest in free energy of the top and the two sides, with no tunnelling, diffusion or count of equivalent paths. Where two fragments meet, a constant is per site, and is to be multiplied by both coverages. The adsorbate's atoms vibrate harmonically on a rigid slab, with imaginary modes and those under 50 cm⁻¹ raised to that, which understates the entropy of what is loosely bound.", "°C": [200, 300, 400], "forward": {"rev-vdW-DF2_zero_point_change_to_the_top_eV": -0.15, "rev-vdW-DF2_prefactor_over_the_top_at_300_°C_per_s": "8.6e+12", "log10_rate_constant_per_s": {"rev-vdW-DF2": [8.5, 9.3, 9.9], "r²SCAN+rVV10": [8.2, 9.1, 9.7], "optB88-vdW": [7.9, 8.8, 9.5], "RPBE": [8.0, 8.9, 9.6], "range": [0.6, 0.5, 0.4], "range_without_RPBE": [0.6, 0.5, 0.4]}}, "backward": {"rev-vdW-DF2_zero_point_change_to_the_top_eV": -0.03, "rev-vdW-DF2_prefactor_over_the_top_at_300_°C_per_s": "1.4e+13", "log10_rate_constant_per_s": {"rev-vdW-DF2": [7.0, 8.1, 8.9], "r²SCAN+rVV10": [7.0, 8.1, 8.9], "optB88-vdW": [6.9, 8.1, 8.9], "RPBE": [6.9, 8.0, 8.9], "range": [0.1, 0.1, 0.0], "range_without_RPBE": [0.1, 0.0, 0.0]}}, "from_the_gas": {"about": "Of an ideal gas that is trapped at every collision, and then either leaves or takes this step, on 15 sites a nm².", "collisions_per_site_and_s_at_10_Pa": [12000.0, 11000.0, 10000.0], "log10_chance_per_collision": {"rev-vdW-DF2": [0.0, 0.0, -0.1], "r²SCAN+rVV10": [0.0, 0.0, 0.0], "optB88-vdW": [0.0, -0.1, -0.4], "RPBE": [-9.1, -8.2, -7.5], "range": [9.1, 8.2, 7.5], "range_without_RPBE": [0.0, 0.1, 0.4]}}}, "in_rev-vdW-DF2": {"apart": {"CH3CHCH2*": "C to 3 Ni; C to 1 Ni", "CH3CHCH*": "C to 3 Ni; H to 1 Ni; C to 1 Ni", "H*": "H to 3 Ni"}, "along_the_path": {"before": {"eV_against_the_top_on_the_structures_mesh": -0.56, "parting_C1–H3_Å": 1.13, "bonded": "C to 3 Ni; C to 1 Ni"}, "top": {"eV_against_the_top_on_the_structures_mesh": 0.0, "parting_C1–H3_Å": 1.73, "bonded": "C to 3 Ni; H to 1 Ni; C to 1 Ni"}, "after": {"eV_against_the_top_on_the_structures_mesh": -0.58, "parting_C1–H3_Å": 2.9, "bonded": "C to 3 Ni; H to 1 Ni; H to 3 Ni; C to 1 Ni"}}, "at_the_top": {"bonds_to_the_slab_Å": {"C1–Ni(s)": [1.9, 2.01, 2.07], "H3–Ni(s)": [1.49], "C4–Ni(s)": [2.05]}, "own_bonds_Å": {"C1–H2": 1.14, "C1–C4": 1.42, "C4–H5": 1.1, "C4–C6": 1.51, "C6–H7": 1.1, "C6–H8": 1.1, "C6–H9": 1.1}, "bader_charge_e": -0.31, "bader_charges_e": {"C1": -0.34, "H2": 0.04, "H3": -0.04, "C4": -0.07, "H5": 0.04, "C6": 0.03, "H7": 0.01, "H8": 0.01, "H9": 0.02}, "work_function_eV": {"clean": 5.33, "with_it": 4.57}, "d_band_centre_of_the_bonded_atoms_when_clean_eV": -1.46, "moment_of_the_cell_μB": {"clean": 41.45, "with_it": 40.32}, "largest_move_of_a_slab_atom_Å": 0.13, "wavenumbers_cm-1": "778i 76 136 188 215 255 323 336 386 580 780 806 912 987 1025 1142 1186 1345 1353 1418 1434 1866 2543 2913 2978 2991 3012", "structure_Å": "C1 0.00 0.00 1.43; H2 -0.86 0.63 1.84; H3 1.38 1.05 1.53; C4 0.20 -1.22 2.13; H5 1.23 -1.54 2.31; C6 -0.81 -1.76 3.11; H7 -1.83 -1.43 2.87; H8 -0.56 -1.42 4.13; H9 -0.80 -2.86 3.12; Ni(s) -0.12 -1.52 0.12; Ni(s) -1.38 0.68 0.04; Ni(s) 1.15 0.70 0.10"}}, "notes": ["No barrier was sought between the gas and its adsorbed state."], "run_times": ["a search for a fragment's poses with the learned potential PET-MAD (73 atoms): 313 s on 16 vCPUs (AMD EPYC).", "a search for a step's saddles with the learned potential PET-MAD (73 atoms): 612 s on 16 vCPUs (Intel Xeon).", "rev-vdW-DF2 search for a saddle and its ends in our DFT code, with the learned potential PET-MAD choosing the steps (73 atoms): 1,298 s on 16 vCPUs (Intel Xeon).", "rev-vdW-DF2 relaxation of a slab in our DFT code (64 atoms): 78 s on 16 vCPUs (AMD EPYC).", "rev-vdW-DF2 single point on a slab in our DFT code, with a search for lower electronic states, 3 runs (64 to 73 atoms): 145 to 296 s each on 16 vCPUs (AMD EPYC, Intel Xeon).", "r²SCAN+rVV10 single point on a slab in our DFT code, with a search for lower electronic states, 2 runs (64 to 73 atoms): 428 to 550 s each on 16 vCPUs (AMD EPYC, Intel Xeon).", "optB88-vdW single point on a slab in our DFT code, with a search for lower electronic states, 2 runs (64 to 73 atoms): 158 to 244 s each on 16 vCPUs (AMD EPYC, Intel Xeon).", "RPBE single point on a slab in our DFT code, with a search for lower electronic states, 2 runs (64 to 73 atoms): 316 to 399 s each on 16 vCPUs (Intel Xeon).", "searches for saddles and their ends with a learned potential, and not DFT (73 atoms): 13 s on one shared H100.", "rev-vdW-DF2 force constants of an adsorbate by finite differences in our DFT code, 2 runs (73 atoms): 536 to 835 s each on 16 vCPUs (AMD EPYC, Intel Xeon)."]}